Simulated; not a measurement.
{"formula": "Ni3Ir8", "space_group": "C2/m", "property": "magnetic moments under pressure", "method": {"name": "r²SCAN, from cells of slightly less and more volume with the shape and atoms relaxed, at 0 K", "program": "dft", "known_error": "In our tests of r²SCAN on three strongly magnetic metals, the net moment's fall with pressure was within 12% of the measured one in two of them, but three times too small in YFe₂, and in 29 crystals whose d ln m/d ln V was 1 or more, another meta-GGA found no magnetic order in half, and typically differed by a factor of two in the rest."}, "notes": ["The values leave out spin–orbit coupling.", "The remaining notes are on the crystal's structure and ground state.", "r²SCAN can give a metal moments that are too large, or that the real one lacks, and can choose the wrong order."], "caution": "The crystal's structure or ground state is in some doubt; see the notes after the results.", "structure": {"cell": {"a": 8.424, "b": 3.747, "c": 9.607, "beta": 104.85}, "sites": [["Ni", "2a", 0, 0, 0], ["Ni", "4i", 0.0888, 0, 0.6349], ["Ir", "4i", 0.1807, 0, 0.2736], ["Ir", "4i", 0.2724, 0, 0.9072], ["Ir", "4i", 0.3632, 0, 0.5428], ["Ir", "4i", 0.4536, 0, 0.1802]], "relaxed_in": "r²SCAN", "starting_structure": "a calculated one from the Alexandria database"}, "values": {"log_moment_slope_with_log_volume": 5.14, "hydrostatic_bulk_modulus_GPa": 324}, "ground_state": {"method": "r²SCAN", "program": "dft", "energy_above_hull_meV_per_atom": 17, "magnetic_order": "ferromagnetic", "kind_of_order_is_decided_in_this_method": false}, "notes_on_the_results": {"notes": ["With 2% less and more volume (steps of 0.02 in ln V), and the shape and atoms relaxed, in the same magnetic order, the pressure changes by +6.81 and −6.17 GPa, which is a bulk modulus of 324 GPa. Each 1% of volume changes a by 0.31%, b by 0.37% and c by 0.33%, and the angles too.", "The integral of the spin density's size, which is 0.29 μB per atom, changes by −11.20% when squeezed and by +9.37% when stretched, so d ln m/d ln V is 5.14. The net moment changes by −0.309 and +0.256 μB per formula unit.", "The remaining notes are on the crystal's structure and ground state.", "The magnetic order is undecided, since the lowest states are too close to rank with confidence."]}, "run_times": {"this_property": ["r²SCAN relaxation in a fixed cell, 9 runs (11 atoms, 588 k-points, spin-polarised): from 44 s (2 steps) to 80 s (4 steps) on 16 vCPUs (AMD EPYC), summing to 8.8 min."]}}